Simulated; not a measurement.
{"property": "adsorption energy", "adsorbate": "SiMe3Cl", "adsorbate_name": "chlorotrimethylsilane", "adsorbate_formula": "C3H9ClSi", "surface": "bare NiSi(010), in the setting Pnma, whose b is the shortest axis", "series": ["Adsorption of trimethylsilyl compounds, Me3SiX, on bare NiSi(010), in the setting Pnma, whose b is the shortest axis, changing the group X", "Adsorption of the methylchlorosilanes on bare NiSi(010), in the setting Pnma, whose b is the shortest axis, changing the number of Cl", "Adsorption of SiMe3Cl on bare silicides and aluminides, changing the compound"], "definition": "The energy of the slab with one adsorbate, less those of the relaxed clean slab and the free adsorbate, so that a negative one means binding. It has no zero-point, thermal or spin–orbit term.", "method": "Plane-wave PAW DFT, with a dipole correction and Gaussian smearing of 0.2 eV, extrapolated to none. r²SCAN+rVV10 relaxed the slabs at a cutoff of 570 eV with a shifted 2×2 mesh, and their energies are single points with a shifted 3×3 mesh. rev-vdW-DF2 and vdW-DF2 each relaxed the lowest structure and its references again, with no search of its own (so a looser form may be lower in it) and with the slab scaled to its own lattice, at 510 eV (570 for vdW-DF2). The free adsorbate is in a box, at Γ with 0.01 eV of smearing, relaxed from a conformer that the learned potential OrbMol chose. The DFT code's cutoffs are the middle of a smooth edge, and its single points have its search for lower electronic states. The slab's runs have no spin.", "slab": "The slab was cut from the bulk crystal, with 5 atomic layers. The lowest 2 are held at the bulk's places. Its cell has 40 Ni and 40 Si, and one adsorbate on one side, which is 0.89 per nm².", "search": "The learned potential PET-MAD with D3 and another learned potential proposed poses from 240 starts and 48 further moves. DFT took a few steps in 13 trials, and went on to relax 7. The search was for the whole molecule, and didn't look for its reactions, whose products may lie much lower. Starts were put in contact, so a barrier may lie between the gas and a structure here.", "known_errors": "This sort of face wasn't checked against measurements. On others r²SCAN+rVV10 mostly bound small adsorbates too strongly, with mean errors of 23% for atoms, radicals and CO on bare metals, 31% for other molecules there and 41% on bare conducting compounds. Against the RPA on its own structures, on Cu, Ru, Mo and TiN, r²SCAN+rVV10 bound molecules more strongly by 0.42 eV on average (44%, in 38 cases), and atoms and radicals by 0.45 eV (12%, in 17). rev-vdW-DF2 did so by 21% and 13%. In 70 random cases, two searches that were at least as thorough as this one differed by over 0.05 eV in five (by up to 1.2 eV, or about 50%), and in a sixth only one of them found a minimum with the molecule whole. So a lower structure is missed in a few per cent or more. In 25 cases, 1.3 to 2 times the area moved the energy by 0.02 eV on average (1%), and 0.19 at most. On ten metallic faces two more held layers moved CO's and O's energies by 0.06 eV on average (2%), and by 0.13 at most.", "notes": ["This five-layer slab takes a (1×2) distortion of up to 0.5 Å, which is calculated and not a measured one, and an adsorbate can change it.", "The energies here count from a higher, metastable form."], "doubts": ["Some of these results are doubtful; see the notes after them."], "adsorption_energy_eV": {"r²SCAN+rVV10": -0.7, "rev-vdW-DF2": -0.56, "vdW-DF2": -0.39}, "agreement": "The 3 functionals agree on the sign. They span 0.31 eV, or 44% of r²SCAN+rVV10's value.", "lower_product_from_another_start": {"about": "So in r²SCAN+rVV10 the whole adsorbate is at best metastable. The barrier to this wasn't calculated and may be high, and other products may lie lower.", "binding": "It is split into C3H9Si (bonded to the surface's Si) and Cl (bonded to the surface's Si). Within the adsorbate 1 Si–Cl bond opened.", "energy_from_the_same_zero_eV": {"r²SCAN+rVV10": -1.73, "rev-vdW-DF2": null, "vdW-DF2": -1.01}, "why_null": {"rev-vdW-DF2": "In that functional the slab distorted far from the adsorbate, so its energy isn't that of binding alone."}}, "log10_of_the_desorption_rate_per_s": {"about": "Only an estimate, which takes the binding energy for the barrier. Its prefactor of 1e16 per second is assumed, and could be off by two or three powers of ten. Each 0.1 eV of error in the energy is about another, and r²SCAN+rVV10 mostly binds too strongly, so the true rate is probably higher, and may lie outside the range. A reaction may come first.", "150 °C": {"r²SCAN+rVV10": 8, "range_over_the_functionals": [8, 11]}, "300 °C": {"r²SCAN+rVV10": 10, "range_over_the_functionals": [10, 13]}}, "in_r²SCAN+rVV10": {"geometry": {"about": "A bond here is a distance within 0.4 Å of the sum of two covalent radii, or 0.3 Å with H.", "binding": "Its Cl is bonded to 1 Ni of the surface.", "bonds_to_the_surface": {"adsorbate Cl (which had bonds to 1 Si) to surface Ni": {"ang": [2.44], "bond_index_ICOBI": [0.15]}}, "height_of_its_lowest_Cl_over_the_outermost_Ni_and_Si_ang": 2.49, "its_most_changed_bonds_free_and_adsorbed_ang": {"Si–Cl": [[2.081, 2.131]]}, "largest_move_in_the_slab_but_for_H_ang": {"Ni": 0.21}, "shortest_distance_to_its_periodic_images_ang": 6.45}, "parts_of_the_energy_eV": {"straining_the_slab": 0.1, "straining_the_adsorbate": 0.04, "between_its_periodic_images_without_the_slab": 0.0, "joining_the_two_in_those_shapes": -0.84}, "rVV10's_term_within_the_whole_eV": -0.38, "bader_charges_e": {"net_on_the_adsorbate's_atoms": 0.01, "at_its_closest_bonds_before_and_after": {"adsorbate Cl (which had bonds to 1 Si)": [-0.81, -0.78], "surface Ni": [-0.53, -0.32]}}, "dipole_of_the_free_adsorbate_debye": 2.26, "work_function_clean_and_covered_eV": [4.81, 3.79], "d_band_centre_of_the_clean_site_from_the_fermi_level_eV": {"Ni": -1.97}, "other_relaxed_structures": [{"binding": "Its Cl is near enough to the surface's Si for a long or partial bond.", "closest_bonds": ["adsorbate Cl (which had bonds to 1 Si) to surface Si, 2.68 Å"], "energy_from_the_same_zero_eV": -0.6}], "structure": {"about": "In Å, from the slab's nearest atom, with z along the outward normal.", "cell_ang": [[10.179, 0.0, 0.0], [0.0, 11.095, 0.0], [0.0, 0.0, 28.0]], "adsorbate": ["Si 1.02 1.09 3.58", "C 1.73 2.71 3.04", "H 2.44 3.07 3.79", "H 2.27 2.64 2.09", "H 0.95 3.47 2.92", "C 2.22 -0.32 3.46", "H 3.07 -0.15 4.14", "H 1.75 -1.27 3.72", "H 2.62 -0.41 2.44", "C 0.22 1.21 5.25", "H -0.27 0.28 5.53", "H 0.97 1.44 6.01", "H -0.53 2.00 5.27", "Cl -0.60 0.62 2.28"], "nearest_atoms_of_the_slab": ["Ni 0.00 0.00 0.00", "Ni 2.61 -0.66 -0.31", "Si 1.68 1.45 -0.34", "Si 4.25 4.24 -0.18", "Ni -2.51 -0.69 -0.29", "Si 4.39 -2.16 -0.19", "Si -0.83 4.24 -0.15", "Ni 5.11 0.06 -0.18", "Ni 2.66 3.17 -1.59", "Si -0.74 -2.23 -0.22", "Ni 2.55 5.66 -0.20", "Si -3.38 1.49 -0.21"]}}, "as_the_other_functionals_relaxed_it": {"rev-vdW-DF2": {"lattice_longer_by_percent": 0.9, "binding": "Its Cl is bonded to 1 Ni of the surface. Within the slab 1 Ni–Si bond formed.", "bond_from_its_Cl_to_Ni_ang": 2.5, "clean_slab's_largest_move_from_r²SCAN+rVV10's_scaled_one_ang": 0.5}, "vdW-DF2": {"lattice_longer_by_percent": 4.0, "binding": "No atom of it is within bonding distance of the surface, and it has no ordinary hydrogen bond.", "distance_from_its_Cl_to_Ni_ang": 3.34, "clean_slab's_largest_move_from_r²SCAN+rVV10's_scaled_one_ang": 0.5}}, "orbital_levels_from_the_vacuum_eV": {"about": "An empty level within 1.2 eV of the vacuum is left out.", "r²SCAN+rVV10": {"free_adsorbate": {"highest_filled": -7.3}}}, "notes_on_the_results": {"doubts": ["In rev-vdW-DF2 an atom of the slab far from the adsorbate moved by 0.4 Å, so that value may depend on the size of the cell, and compare two forms of the slab."]}, "runs_below": "They are those on the slab with its adsorbate, and any that ran out of memory. The references' had like inputs, and are left out with their warnings. The first steps were stopped after six on purpose, which the DFT code can call a failure.", "run_times": ["relaxations with a learned potential, and not DFT (94 atoms): 62 s on one shared H100.", "search for poses with the learned potential PET-MAD-S 1.6.0 and D3 (94 atoms): 1,944 s on 16 vCPUs (AMD EPYC).", "r²SCAN+rVV10 first steps from several poses in the DFT code, 4 runs (94 atoms): 465 to 1,089 s each on 8 vCPUs (AMD EPYC).", "r²SCAN+rVV10 relaxation, 7 runs (94 atoms): 102 to 663 s each on 8 vCPUs (AMD EPYC).", "run in the DFT code that needed more memory, 2 runs: 762 to 963 s each on 8 vCPUs (AMD EPYC, Intel Xeon).", "r²SCAN+rVV10 single point, 2 runs (94 atoms): 429 to 572 s each on 16 vCPUs (AMD EPYC).", "r²SCAN+rVV10 single point, 3 runs (94 atoms): 454 to 602 s each on 8 vCPUs (AMD EPYC).", "rev-vdW-DF2 relaxation, 2 runs (94 atoms): 471 to 548 s each on 8 vCPUs (AMD EPYC).", "rev-vdW-DF2 single point, 2 runs (94 atoms): 95 to 120 s each on 8 vCPUs (AMD EPYC).", "vdW-DF2 relaxation, 2 runs (94 atoms): 342 to 974 s each on 8 vCPUs (AMD EPYC).", "vdW-DF2 single point, 2 runs (94 atoms): 127 to 128 s each on 8 vCPUs (AMD EPYC)."]}